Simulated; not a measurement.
{"formula": "Ge", "space_group": "Fd-3m", "property": "a dopant's or impurity's charge states, levels and formation energy", "of": {"defect": "I on Ge's site"}, "series": ["Guests on Ge's site in Ge (Fd-3m)", "I on Ge's site in different crystals"], "results": {"r²SCAN": {"method": {"name": "r²SCAN supercell at one k-point, searched from several starting structures in PBEsol, corrected for its size, and set against HSE06's band edges, with the energies of the states that are stable or nearly so from a larger supercell of 128 atoms at four k-points", "program": "VASP 6.6.1 for the supercells and the alignment of the band edges, and our DFT code for the host's permittivities, gap in HSE06 and competing phases, with our own scripts for the search, the relaxations and the size correction", "known_error": "As it's run here, against 16 measured levels of s and p elements on a site (12 in Si or Ge), this method was 0.09 eV off on average, or 7% of the gap (34% at worst), where guessing mid-gap is 31% off. That passed our mark. It gave no value for 2 more. For impurities of all sorts it missed our pass mark in Ge, since it lacked over a fifth of the levels and it often mistook the change from one guest to another: 29 levels were 24% of the gap off on average, and mostly too high. The tests of the method as it's run here weren't blind: the calculation, and our rules for which values count, were refined after results on those cases had been seen, though nothing was fitted to them. Formation energies were checked only for 8 interstitial 3d metals in Si, and were 0.43 eV (16%) from measured ones on average, and mostly too low.", "formation_energies": "They are VASP's, all lowered by 0.02 eV, which is our DFT code's difference from it on single points at a charge of +1, each with its own elements. That is because VASP's PAW files here are lighter."}, "values": {"host_band_gap_in_HSE06_eV": 0.76, "stable_charges": [2, 1, 0, -1], "transition_levels": [{"charges": "+2/+1", "above_valence_band_eV": 0.24, "below_conduction_band_eV": 0.52}, {"charges": "+1/0", "above_valence_band_eV": 0.55, "below_conduction_band_eV": 0.21}, {"charges": "0/-1", "above_valence_band_eV": 0.74, "below_conduction_band_eV": 0.02}], "formation_energy_with_fermi_level_at_valence_band_top_eV": {"+3": 4.15, "+2": 3.99, "+1": 4.22, "0": 4.77, "-1": 5.51, "-2": 6.54, "-3": 7.48}, "formation_energy_with_fermi_level_in_mid_gap_eV": 4.6, "growth_for_these_energies": {"favours_the_defect": "most", "chemical_potentials_from_elements_at_0_K_eV": {"I": -1.06, "Ge": 0.0}, "in_equilibrium_with": ["I₂ gas at 1000 K and 1 bar"]}, "unpaired_electrons": {"+2": 1, "+1": 0, "0": 1, "-1": 0}, "capture_of_a_carrier": {"check_of_the_relaxation_energy": {"method": "r²SCAN in VASP, on its own structures, corrected for each cell's size", "in_the_first_supercell_at_one_k_point_eV": 0.03, "in_128_atoms_with_four_k_points_eV": 0.02}, "charge_before": 2, "captures": "electron", "zero_phonon_line_eV": 0.52, "relaxation_energy_eV": 0.03, "mean_phonon_energy_meV": null, "huang_rhys_factor": null, "classical_barrier_to_nonradiative_capture_eV": null, "emission_peak_if_radiative_eV": 0.49, "emission_width_at_300_K_eV": 0.09}}, "bader_charges": {"method": "Bader's partition of r²SCAN's density in our DFT code, on VASP's structures and spins, in units of e. They are usually much smaller than formal charges.", "by_the_cell's_charge": {"+2": {"guest": -0.21, "atom_that_it_replaces": 0.0, "nearest_neighbours": [{"element": "Ge", "count": 4, "mean_charge": 0.09, "in_the_perfect_crystal": 0.0}]}, "+1": {"guest": -0.2, "atom_that_it_replaces": 0.0, "nearest_neighbours": [{"element": "Ge", "count": 4, "mean_charge": 0.03, "in_the_perfect_crystal": 0.0}]}, "0": {"guest": -0.24, "atom_that_it_replaces": 0.0, "nearest_neighbours": [{"element": "Ge", "count": 4, "mean_charge": 0.03, "in_the_perfect_crystal": 0.0}]}, "−1": {"guest": -0.29, "atom_that_it_replaces": 0.0, "nearest_neighbours": [{"element": "Ge", "count": 5, "mean_charge": 0.03, "in_the_perfect_crystal": 0.0}]}}}, "second_code": {"method": "Our DFT code repeated the stable states in r²SCAN as single points on VASP's structures and spins, with its own PAW files and its own energies of the elements. It then searched each for a lower electronic state, with the spin free and the atoms held. The structures, the band edges, any change in a larger supercell and any hydrogen-like estimate are taken from the first calculation, so those aren't checked.", "levels_above_valence_band": {"(+2/+1)": {"VASP_eV": 0.24, "dft_eV": 0.23, "difference_as_percent_of_the_gap": -0.3}, "(+1/0)": {"VASP_eV": 0.55, "dft_eV": 0.54, "difference_as_percent_of_the_gap": -0.3}, "(0/−1)": {"VASP_eV": 0.74, "dft_eV": 0.73, "difference_as_percent_of_the_gap": -1.2}}, "formation_energy_from_the_elements_in_mid_gap": {"VASP_eV": 3.56, "dft_eV": 3.54, "difference_as_percent": -0.5}, "search_by_charge": {"+2": "It found no state more than 0.05 eV lower.", "+1": "It found no state more than 0.05 eV lower.", "0": "It found no state more than 0.05 eV lower.", "−1": "It found no state more than 0.05 eV lower."}}, "g0w0": {"method": "Our DFT code ran G₀W₀ from r²SCAN, without spin–orbit coupling, on the host's own cell, with a k-mesh of 4×4×4, and on the defect's closed shells, with the supercell's 54 sites and one k-point. A closed shell's quasiparticle gives the level with the atoms held, and our own code corrects that for the cell's size, taking its charge as a point. VASP's energy of the relaxation that follows is added where an electron leaves, and subtracted where one arrives. A level that takes several electrons at once is the mean of its steps. These levels weren't converged in the cell's size or checked against measurements, and a d or f level can depend strongly on the functional from which G₀W₀ starts.", "host's_gap_eV": 0.74, "levels": {"(+2/+1)": {"r²SCAN's_level_as_percent_of_HSE06's_gap": 31, "G₀W₀'s_level_above_its_valence_band_eV": 0.35, "as_percent_of_its_gap": 47, "steps": [{"from_charge": 1, "to_charge": 2, "G₀W₀'s_level_with_the_atoms_held_eV": 0.27, "r²SCAN's_relaxation_energy_eV": 0.1, "change_in_a_larger_supercell_eV": -0.02}]}, "(+1/0)": {"r²SCAN's_level_as_percent_of_HSE06's_gap": 72, "G₀W₀'s_level_above_its_valence_band_eV": 0.61, "as_percent_of_its_gap": 82, "steps": [{"from_charge": 1, "to_charge": 0, "G₀W₀'s_level_with_the_atoms_held_eV": 0.96, "r²SCAN's_relaxation_energy_eV": 0.42, "change_in_a_larger_supercell_eV": 0.07}]}, "(0/−1)": {"r²SCAN's_level_as_percent_of_HSE06's_gap": 97, "G₀W₀'s_level_above_its_valence_band_eV": 0.8, "as_percent_of_its_gap": 107, "steps": [{"from_charge": -1, "to_charge": 0, "G₀W₀'s_level_with_the_atoms_held_eV": 0.4, "r²SCAN's_relaxation_energy_eV": 0.35, "change_in_a_larger_supercell_eV": 0.06}]}}}}, "HSE06": {"method": {"name": "HSE06 supercell at one k-point, with the atoms relaxed from where r²SCAN left them after a search in PBEsol, and corrected for its size, with r²SCAN's changes of energy in a larger supercell of 128 atoms at four k-points", "program": "Our DFT code, after the semilocal runs in VASP 6.6.1, with our own scripts for the search, the relaxations and the size correction", "known_error": "As it's run here, against 18 measured levels of s and p elements on a site (13 in Si or Ge), this method was 0.08 eV off on average, or 9% of the gap (36% at worst), and mostly too high, where guessing mid-gap is 32% off. That passed our mark. For impurities of all sorts it missed our pass mark in Ge, since it lacked over a fifth of the levels and it often mistook the change from one guest to another: 30 levels were 24% of the gap off on average, and mostly too high. The tests of the method as it's run here weren't blind: the calculation, and our rules for which values count, were refined after results on those cases had been seen, though nothing was fitted to them."}, "values": {"host_band_gap_eV": 0.76, "stable_charges": [2, 1, 0, -1], "transition_levels": [{"charges": "+2/+1", "above_valence_band_eV": 0.28, "below_conduction_band_eV": 0.48}, {"charges": "+1/0", "above_valence_band_eV": 0.59, "below_conduction_band_eV": 0.17}, {"charges": "0/-1", "above_valence_band_eV": 0.74, "below_conduction_band_eV": 0.02}], "capture_of_a_carrier": {"check_of_the_relaxation_energy": {"method": "r²SCAN in VASP, on its own structures, corrected for each cell's size", "in_the_first_supercell_at_one_k_point_eV": 0.03, "in_128_atoms_with_four_k_points_eV": 0.02}, "charge_before": 2, "captures": "electron", "zero_phonon_line_eV": 0.48, "relaxation_energy_eV": 0.06, "mean_phonon_energy_meV": null, "huang_rhys_factor": null, "classical_barrier_to_nonradiative_capture_eV": null, "emission_peak_if_radiative_eV": 0.42, "emission_width_at_300_K_eV": 0.13}}}, "DD-RSH-CAM": {"method": {"name": "DD-RSH-CAM supercell at one k-point, with the atoms relaxed from where r²SCAN left them after a search in PBEsol, and corrected for its size, with r²SCAN's changes of energy in a larger supercell of 128 atoms at four k-points", "program": "Our DFT code, after the semilocal runs in VASP 6.6.1, with our own scripts for the search, the relaxations and the size correction", "known_error": "As it's run here, against 16 measured levels of s and p elements on a site (13 in Si or Ge), this method was 0.10 eV off on average, or 10% of the gap (42% at worst), and mostly too high, where guessing mid-gap is 31% off. That passed our mark. It gave no value for 2 more. For impurities of all sorts it missed our pass mark in Ge, since it lacked over a fifth of the levels and it often mistook the change from one guest to another: 30 levels were 23% of the gap off on average, and mostly too high. The tests of the method as it's run here weren't blind: the calculation, and our rules for which values count, were refined after results on those cases had been seen, though nothing was fitted to them."}, "values": {"host_band_gap_eV": 0.71, "stable_charges": [2, 1, 0, -1], "transition_levels": [{"charges": "+2/+1", "above_valence_band_eV": 0.19, "below_conduction_band_eV": 0.53}, {"charges": "+1/0", "above_valence_band_eV": 0.5, "below_conduction_band_eV": 0.22}, {"charges": "0/-1", "above_valence_band_eV": 0.63, "below_conduction_band_eV": 0.08}], "capture_of_a_carrier": {"check_of_the_relaxation_energy": {"method": "r²SCAN in VASP, on its own structures, corrected for each cell's size", "in_the_first_supercell_at_one_k_point_eV": 0.03, "in_128_atoms_with_four_k_points_eV": 0.2}, "doubt": "In r²SCAN a larger supercell with four k-points makes the relaxation energy 567% higher. Neither cell's value is known to be right. This capture's own is the first cell's, so it and the distance, Huang–Rhys factor, barrier and emission that go with it can't be trusted. The zero-phonon line doesn't depend on it.", "charge_before": 0, "captures": "hole", "zero_phonon_line_eV": 0.5, "relaxation_energy_eV": 0.03, "mean_phonon_energy_meV": null, "huang_rhys_factor": null, "classical_barrier_to_nonradiative_capture_eV": null, "emission_peak_if_radiative_eV": null, "emission_width_at_300_K_eV": null}}}}, "agreement": "The functionals r²SCAN, HSE06 and DD-RSH-CAM agree that this defect can turn positive (a donor level) or negative (an acceptor level), and that it is stable at a charge of +2, +1, 0 and −1. A level counts here however deep it is, and needn't dope the crystal. Of the levels that can be compared, (+2/+1) differs most: r²SCAN, HSE06 and DD-RSH-CAM put it 32%, 37% and 27% of the way up their gaps, and differ by 10% of the gap. These results aren't independent: the hybrids start from r²SCAN's structures and spins, or from each other's, and try no other charge, and r²SCAN takes HSE06's band edges.", "formation_energy_from_the_elements_in_mid_gap": {"about": "The guest comes from its element at 0 K, and any atom that it replaces returns to its own, so no compound limits their chemical potentials. The Fermi level is in the middle of HSE06's gap, and each method has its own lowest charge there. The elements have r²SCAN's structures and magnetic orders in each method, but for weak moments and moves worth under 0.05 eV, and any change that r²SCAN found in a larger supercell is added in each. Unless it's noted otherwise, the r²SCAN and rev-vdW-DF2 values are VASP's, shifted by our DFT code's difference from it on single points in r²SCAN. The HSE06 value comes from the same code and supercells as its levels, with no dispersion forces. The rev-vdW-DF2 value comes from single points in VASP on r²SCAN's structures and spins, at each charge within 0.5 eV of the lowest in r²SCAN. HSE06's and rev-vdW-DF2's formation energies haven't been checked against measurements.", "r²SCAN": {"program": "VASP, shifted towards our DFT code", "charge": 1, "energy_eV": 3.54}, "HSE06": {"program": "our DFT code", "charge": 1, "energy_eV": 3.58, "by_charge_with_fermi_level_at_valence_band_top_eV": {"+2": 2.92, "+1": 3.2, "0": 3.79, "−1": 4.53}}, "rev-vdW-DF2": {"program": "VASP, shifted towards our DFT code", "charge": 1, "energy_eV": 3.21}, "agreement": {"on_the_sign": "they agree", "spread_eV": 0.37, "spread_as_percent_of_the_mean_size": 11}}, "explaining_quantities": {"about": "These are for the first supercell, and the charges that came out stable, except those whose energy is only an estimate. Each functional relaxes from the last one's structure, and stops once it's predicted to gain under 8 meV more (16 in r²SCAN, after its first step), so distances may be a few hundredths of an Å off its own minimum, or still the last one's. One k-point can split bonds that should be equal, by as much as 6% for a soft centre in a narrow gap, and so a splitting of that size doesn't show a real distortion. A guest's move off its site may be false too. Orbitals are Kohn–Sham ones at the supercell's one k-point, which misses the band edges, and count from that functional's own valence-band top with no correction for the cell's charge, so they aren't transition levels. The nearest atoms needn't all be bonded.", "host_band_edges_on_r²SCAN's_structure_with_the_mean_potentials_aligned": {"r²SCAN": {"valence_band_top_eV": 0.0, "conduction_band_bottom_eV": 0.39}, "HSE06": {"valence_band_top_eV": -0.14, "conduction_band_bottom_eV": 0.62}}, "host_static_permittivity_in_r²SCAN_principal_values": [17.6, 17.6, 17.6], "r²SCAN": {"moments_and_shares": "within VASP's atomic spheres", "nearest_atoms_of_the_replaced_atom_Å": {"Ge": [2.45, 2.45, 2.46, 2.46]}, "by_charge": {"+2": {"nearest_atoms_Å": {"Ge": [2.79, 2.8, 2.91, 2.91]}, "guest_off_its_site_Å": 0.09, "largest_move_of_a_host_atom_Å": 0.41, "the_cell's_moment_μB": 1, "moment_on_the_guest_μB": 0.07, "highest_filled_orbital": {"eV": -0.02, "percent_on_the_guest": 15}, "lowest_empty_orbital": {"eV": 0.42, "percent_on_the_guest": 13}}, "+1": {"nearest_atoms_Å": {"Ge": [2.79, 2.82, 2.85, 2.85]}, "guest_off_its_site_Å": 0.07, "largest_move_of_a_host_atom_Å": 0.43, "the_cell's_moment_μB": 0, "highest_filled_orbital": {"eV": 0.29, "percent_on_the_guest": 15}, "lowest_empty_orbital": {"eV": 0.84, "percent_on_the_guest": 13}}, "0": {"nearest_atoms_Å": {"Ge": [2.74, 2.75, 2.75, 3.12, 3.39, 3.4]}, "guest_off_its_site_Å": 0.93, "largest_move_of_a_host_atom_Å": 0.49, "the_cell's_moment_μB": 1, "moment_on_the_guest_μB": 0.07, "highest_filled_orbital": {"eV": 0.42, "percent_on_the_guest": 14}, "lowest_empty_orbital": {"eV": 0.72, "percent_on_the_guest": 12}}, "-1": {"nearest_atoms_Å": {"Ge": [2.73, 2.73, 3.15, 3.25, 3.3]}, "guest_off_its_site_Å": 1.02, "largest_move_of_a_host_atom_Å": 1.29, "the_cell's_moment_μB": 0, "highest_filled_orbital": {"eV": 0.12, "percent_on_the_guest": 12}, "lowest_empty_orbital": {"eV": 0.92, "percent_on_the_guest": 15}}}}, "HSE06": {"moments_and_shares": "Hirshfeld's and Voronoi's, in our DFT code", "nearest_atoms_of_the_replaced_atom_Å": {"Ge": [2.45, 2.45, 2.46, 2.46]}, "by_charge": {"+2": {"nearest_atoms_Å": {"Ge": [2.78, 2.79, 2.89, 2.89]}, "guest_off_its_site_Å": 0.07, "largest_move_of_a_host_atom_Å": 0.4, "the_cell's_moment_μB": 1, "moment_on_the_guest_μB": 0.14, "highest_filled_orbital": {"eV": 0.09, "percent_on_the_guest": 12}, "lowest_empty_orbital": {"eV": 0.77, "percent_on_the_guest": 11}}, "+1": {"nearest_atoms_Å": {"Ge": [2.79, 2.8, 2.83, 2.83]}, "guest_off_its_site_Å": 0.08, "largest_move_of_a_host_atom_Å": 0.43, "the_cell's_moment_μB": 0, "highest_filled_orbital": {"eV": 0.36, "percent_on_the_guest": 13}, "lowest_empty_orbital": {"eV": 1.2, "percent_on_the_guest": 11}}, "0": {"nearest_atoms_Å": {"Ge": [2.72, 2.73, 2.73, 3.08, 3.38, 3.39]}, "guest_off_its_site_Å": 0.93, "largest_move_of_a_host_atom_Å": 0.47, "the_cell's_moment_μB": 1, "moment_on_the_guest_μB": 0.12, "highest_filled_orbital": {"eV": 0.45, "percent_on_the_guest": 11}, "lowest_empty_orbital": {"eV": 1.01, "percent_on_the_guest": 10}}, "-1": {"nearest_atoms_Å": {"Ge": [2.7, 2.7, 3.14, 3.24, 3.33]}, "guest_off_its_site_Å": 1.03, "largest_move_of_a_host_atom_Å": 1.28, "the_cell's_moment_μB": 0, "highest_filled_orbital": {"eV": 0.08, "percent_on_the_guest": 7}, "lowest_empty_orbital": {"eV": 1.2, "percent_on_the_guest": 13}}}}, "DD-RSH-CAM": {"moments_and_shares": "Hirshfeld's and Voronoi's, in our DFT code", "nearest_atoms_of_the_replaced_atom_Å": {"Ge": [2.45, 2.45, 2.46, 2.46]}, "by_charge": {"+2": {"nearest_atoms_Å": {"Ge": [2.78, 2.79, 2.89, 2.89]}, "guest_off_its_site_Å": 0.07, "largest_move_of_a_host_atom_Å": 0.39, "the_cell's_moment_μB": 1, "moment_on_the_guest_μB": 0.14, "highest_filled_orbital": {"eV": 0.07, "percent_on_the_guest": 12}, "lowest_empty_orbital": {"eV": 0.63, "percent_on_the_guest": 11}}, "+1": {"nearest_atoms_Å": {"Ge": [2.79, 2.8, 2.84, 2.84]}, "guest_off_its_site_Å": 0.07, "largest_move_of_a_host_atom_Å": 0.43, "the_cell's_moment_μB": 0, "highest_filled_orbital": {"eV": 0.31, "percent_on_the_guest": 12}, "lowest_empty_orbital": {"eV": 1.08, "percent_on_the_guest": 11}}, "0": {"nearest_atoms_Å": {"Ge": [2.73, 2.74, 2.74, 3.05, 3.38, 3.39]}, "guest_off_its_site_Å": 0.93, "largest_move_of_a_host_atom_Å": 0.47, "the_cell's_moment_μB": 1, "moment_on_the_guest_μB": 0.12, "highest_filled_orbital": {"eV": 0.41, "percent_on_the_guest": 11}, "lowest_empty_orbital": {"eV": 0.88, "percent_on_the_guest": 10}}, "-1": {"nearest_atoms_Å": {"Ge": [2.71, 2.72, 3.12, 3.21, 3.3]}, "guest_off_its_site_Å": 1.06, "largest_move_of_a_host_atom_Å": 1.29, "the_cell's_moment_μB": 0, "highest_filled_orbital": {"eV": 0.04, "percent_on_the_guest": 8}, "lowest_empty_orbital": {"eV": 1.09, "percent_on_the_guest": 12}}}}}, "structure": {"host": {"relaxed_in": "r²SCAN", "relaxed_by": "our DFT code", "origin_choice": 2, "cell": {"a": 5.676}, "sites": [["Ge", "8a", 0.125, 0.125, 0.125]], "starting_structure": "a measured one from the Crystallography Open Database"}, "defect_in_r²SCAN": {"supercell_vectors_Å": [[8.515, -8.515, 0.0], [8.515, 0.0, 8.515], [0.0, -8.515, 8.515]], "the_16_nearest_atoms_from_the_guest_by_charge_Å": {"+2": [["Ge", 1.64, 1.64, -1.55], ["Ge", -1.64, -1.64, -1.57], ["Ge", 1.67, -1.65, 1.72], ["Ge", -1.65, 1.66, 1.72], ["Ge", -2.88, 0.04, -2.8], ["Ge", 0.04, -2.88, -2.8], ["Ge", 2.89, -0.03, -2.79], ["Ge", -0.03, 2.89, -2.8], ["Ge", -2.87, -2.87, 0.15], ["Ge", 2.88, -2.87, 0.06], ["Ge", -2.88, 2.88, 0.06], ["Ge", 2.88, 2.88, 0.15], ["Ge", -0.03, -2.86, 2.96], ["Ge", -2.87, -0.04, 2.95], ["Ge", 0.04, 2.87, 2.96], ["Ge", 2.87, 0.04, 2.96]], "+1": [["Ge", 1.57, 1.57, -1.69], ["Ge", -1.6, -1.61, -1.68], ["Ge", -1.71, 1.66, 1.56], ["Ge", 1.66, -1.72, 1.55], ["Ge", -0.03, 2.84, 2.81], ["Ge", 2.85, -0.04, 2.81], ["Ge", 2.84, 2.83, -0.02], ["Ge", -2.9, -0.04, 2.81], ["Ge", -0.03, -2.91, 2.81], ["Ge", -2.88, -2.88, -0.02], ["Ge", -0.07, 2.84, -2.93], ["Ge", -2.93, 2.85, -0.08], ["Ge", 2.85, -0.08, -2.93], ["Ge", 2.86, -2.93, -0.08], ["Ge", -2.89, 0.0, -2.92], ["Ge", 0.01, -2.9, -2.93]], "0": [["Ge", 2.22, -1.18, 1.1], ["Ge", -1.16, -1.14, -2.22], ["Ge", -1.18, 2.24, 1.08], ["Ge", 1.75, 1.77, -1.87], ["Ge", 0.5, -2.4, 2.34], ["Ge", -2.42, 0.53, 2.33], ["Ge", -2.45, -2.42, -0.58], ["Ge", -0.89, -0.87, 3.65], ["Ge", -0.92, -3.74, 0.83], ["Ge", -3.77, -0.89, 0.83], ["Ge", 3.4, 0.56, 2.3], ["Ge", 0.53, 3.43, 2.3], ["Ge", 0.56, -2.31, -3.44], ["Ge", 3.43, -2.33, -0.61], ["Ge", -2.34, 0.58, -3.44], ["Ge", -2.35, 3.45, -0.61]], "-1": [["Ge", -2.25, 0.92, 1.24], ["Ge", 0.93, -2.26, 1.23], ["Ge", -1.86, -1.88, -1.7], ["Ge", 2.29, 2.28, -0.36], ["Ge", 1.48, 1.48, -2.55], ["Ge", -0.65, 2.25, 2.52], ["Ge", 2.26, -0.66, 2.51], ["Ge", 0.78, 3.62, 1.04], ["Ge", 3.63, 0.76, 1.03], ["Ge", -0.74, 2.17, -3.2], ["Ge", 2.18, -0.75, -3.2], ["Ge", 0.74, 0.73, 3.85], ["Ge", -3.58, 2.16, -0.38], ["Ge", 2.17, -3.59, -0.39], ["Ge", -3.52, -0.72, 2.48], ["Ge", -0.7, -3.53, 2.47]]}}}, "notes": {"on all the methods": ["Charges from +3 to −3 were calculated, in a supercell of 54 atoms whose images lie 12.0 Å apart. There, at one mean-value k-point, away from Γ, VASP relaxed 119 defect structures with PBEsol, and then, with r²SCAN, the best at each charge that the defect held. A relaxation stops, often at its first step in the second functional, once it is predicted to gain under 4 meV more in the first or 8 meV in the second (16 after its first step), and that gain is counted. One that runs out of steps may have up to 50 meV left. The size correction (after Kumagai and Oba) uses a static permittivity of 17.6. Across a direct gap of only 0.35 eV that permittivity may be too large, and so the correction too small. Of the structures in PBEsol, 68 began from random distortions, at charges of +3, +2, +1, 0, −1, −2 and −3. Where PBEsol left other forms near the best there, the lowest few were relaxed in r²SCAN too. Next, 15 in PBEsol began from the best structure of a nearby charge. Of the forms from PBEsol, the best with the guest on its site was also relaxed in r²SCAN, however high it lay, at +1 and −1. That stage found no clearly lower state that is counted. Since the first supercell's size can decide between close structures, two more of them, at a charge of +1, were relaxed in r²SCAN in a larger one too. So was one that came of relaxing a winner's structure at a nearby charge in the first supercell, at a charge of −1. For the charge +1 such a structure lies 0.15 eV (19% of HSE06's gap) below the earlier choice there, and 0.07 eV above it in the first supercell. It takes that one's place in both cells. For the charge −1 such a structure lies 0.28 eV (37% of HSE06's gap) below the earlier choice there, and 0.15 eV above it in the first supercell. It began from a structure that had won at +1, and takes the earlier one's place in both cells. A structure that was replaced didn't go on to the hybrids, in which it could be the lower.", "That near the valence-band top, and at so high a charge, (+2/+1) may not lie in the gap at all, given the error of the correction for the cell's size.", "At a charge of −2 the larger supercell changed the energy by far more than is usual, so the two cells may have relaxed to different structures, and the energies and levels there are less sure.", "Only the nearest neighbours are listed, so longer bonds may be left out.", "Every value leaves out spin–orbit coupling, which in r²SCAN narrows the host's gap by 0.09 eV (26%).", "The host was relaxed with its symmetry kept. On a coarser k-mesh that both codes took, VASP's gap with the supercell's PAW files differs from our DFT code's in HSE06 by −0.033 eV (−4.3%), and in DD-RSH-CAM by −0.028 eV (−4.0%).", "DD-RSH-CAM's share of exact exchange comes from the electronic permittivity in r²SCAN, and wasn't made self-consistent. Fitted to the screening in the random-phase approximation on r²SCAN's bands, its inverse range is 1.20 Å⁻¹.", "On r²SCAN's lattice Ge's conduction-band bottom lies at Γ in r²SCAN, and in HSE06 the valleys at Γ and L are level to within 0.01 eV. A shallow donor's estimate takes the mass at Γ, which is much lighter, so it is too shallow.", "The search can still miss a lower structure. In 91 settled defects of a random sample, twelve further random starting structures at each charge that they held lowered the least energy at some Fermi level by over 0.1 eV in 11, in r²SCAN's first supercell. The median of those falls was 0.4 eV (17% of the gap), and the largest 1.9 eV. Counting unstable charges too, 27 of 424 states fell by over 0.1 eV. This record's values include no such further random structures.", "To scale any error here, 0.1 eV is 13% of this crystal's gap in HSE06. The tests and other runs of ours that the methods' notes cite mostly used earlier builds of the programs."], "on r²SCAN": ["Aligned by the mean electrostatic potential, HSE06's valence-band top lies 0.14 eV below r²SCAN's, and its conduction-band bottom 0.23 eV above r²SCAN's, whose gap is 0.39 eV with the supercell's settings. Unless it is said below, a deep level stays put while those edges move, so its depth changes by that edge's shift.", "With r²SCAN, VASP also relaxed the states that are stable or nearly so in a larger supercell, of 128 atoms whose images lie 16.1 Å apart, and corrected them likewise. That changed their energies by −0.01 eV at +3, +0.08 eV at +2, +0.06 eV at +1, +0.12 eV at 0, +0.18 eV at −1, +0.63 eV at −2 and +0.70 eV at −3. In that cell they and the perfect crystal were last relaxed with four k-points in place of one, which by itself changed their energies by up to 0.44 eV. The results include those changes, while the structures and the relaxation that follows a capture are the first cell's. Any other charge takes the change of the nearest one that was repeated, or of that one's earlier structure where the larger cell chose another. Counting from the valence-band top, and with the structures that the larger cell chose, the first cell alone gave (+2/+1) at 0.26 eV; (+1/0) at 0.48 eV; (0/−2) at 0.63 eV.", "At a charge of +2, with one unpaired electron and 68% of the atoms' spin on two Ge and one I, it has 4 Ge at 2.79 to 2.91 Å, where Ge had 4 Ge at 2.46 Å. At a charge of +1, it has 4 Ge at 2.79 to 2.85 Å, where Ge had 4 Ge at 2.46 Å. At a charge of 0, with one unpaired electron and 72% of the atoms' spin on four Ge and one I, it has 4 Ge at 2.74 to 3.12 Å, where Ge had 4 Ge at 2.46 Å, and lies 0.9 Å off the site. At a charge of −1, it has 5 Ge at 2.73 to 3.30 Å, where Ge had 4 Ge at 2.46 Å, and lies 1.0 Å off the site, and one Ge atom has moved 1.3 Å away from the defect's site.", "At a charge of −3 it or the atoms near it can rearrange, but the best such structure that was found misses being stable by 0.45 eV where it comes nearest: it has 6 Ge at 2.60 to 3.16 Å, where Ge had 4 Ge at 2.46 Å, and lies 1.5 Å off the site, and one Ge atom has moved 1.3 Å away from the defect's site.", "At a charge of +2 the defect can capture an electron from the conduction-band bottom, which frees 0.52 eV. The atoms then move, by 1.9 amu^½ Å in mass-weighted distance, and give 0.03 eV to phonons, so the emission peaks at 0.49 eV. They relax too little within the cell for the phonons' energy to be told from noise, but by a classical estimate the band is 0.09 eV wide at half its height at 300 K. As it came, that energy is 25 meV, for a Huang–Rhys factor of 1.2, which is only for information. The two states' parabolas cross 1.9 eV up, which is the classical barrier to capture without light. Any error in HSE06's gap passes into these energies. With so little relaxation the barrier can't be told from noise either. In our tests of an earlier version of this method in GaN, emission peaks were 0.15 to 0.9 eV too low, or 4 to 26% of its gap.", "I₂ is taken as no richer than at 1000 K and 1 bar, and all else is at 0 K.", "At a charge of −2, where it isn't stable, the last carriers may be the band's own, which only so small a cell holds near the defect. The level (0/−1) lies inside r²SCAN's own conduction band, and would leave the gap if it moved with that edge to HSE06's. The level (0/−1) lies so near the conduction-band bottom that the charge −1 may not be stable. The charge 0 is stable by only 0.10 eV, which is within this method's error, so it may not be stable at all.", "The chemical potentials rest on energies at 0 K in r²SCAN, by our DFT code, of the elements, the host and any competing phases, each relaxed within its symmetry and searched for lower magnetic states in small cells. Those phases were picked from lists of known and predicted crystals by earlier calculations and learned potentials' estimates, so one may have been missed. Unmeasured cells that seem to be only the host with a little of the guest weren't counted."], "on HSE06": ["Our DFT code then relaxed the perfect cell and nine of the defect's structures in HSE06, on the same lattice. The perfect cell's atoms hardly moved. The valence-band top is the perfect cell's highest level, moved by HSE06's step from its k-point to the true top, and the gap of 0.8 eV is HSE06's by our DFT code.", "At each structure's end our DFT code searched for a lower electronic state, with the net spin free. The atoms were held in that search, so it can miss a state that is lower only once they have moved. For the states that count it found none more than 0.03 eV lower.", "With r²SCAN, VASP also relaxed the states that are stable or nearly so in a larger supercell, of 128 atoms whose images lie 16.1 Å apart, and corrected them likewise. That changed their energies by −0.01 eV at +3, +0.08 eV at +2, +0.06 eV at +1, +0.12 eV at 0, +0.18 eV at −1, +0.63 eV at −2 and +0.70 eV at −3. In that cell they and the perfect crystal were last relaxed with four k-points in place of one, which by itself changed their energies by up to 0.44 eV. HSE06 wasn't run in that cell, and its energies at those charges are given the same changes. Any other charge takes the change of the nearest one that was repeated, or of that one's earlier structure where the larger cell chose another.", "As the Fermi level rises through the gap, the defect's charge goes from +2 to +1, then 0, then −1. (+2/+1) lies 0.28 eV above the valence-band top and 0.48 eV below the conduction-band bottom. (+1/0) lies 0.59 eV above the valence-band top and 0.17 eV below the conduction-band bottom. (0/−1) lies 0.74 eV above the valence-band top and 0.02 eV below the conduction-band bottom.", "Counting from the valence-band top, the study from r²SCAN's energies, in the same gap, has (+2/+1) at 0.24 eV; (+1/0) at 0.55 eV; (0/−1) at 0.74 eV.", "At a charge of +2, with one unpaired electron and 55% of the atoms' spin on two Ge and one I, it has 4 Ge at 2.78 to 2.89 Å, where Ge had 4 Ge at 2.46 Å. At a charge of +1, it has 4 Ge at 2.79 to 2.83 Å, where Ge had 4 Ge at 2.46 Å. At a charge of 0, with one unpaired electron and 61% of the atoms' spin on four Ge and one I, it has 4 Ge at 2.72 to 3.08 Å, where Ge had 4 Ge at 2.46 Å, and lies 0.9 Å off the site. At a charge of −1, it has 4 Ge at 2.70 to 3.24 Å, where Ge had 4 Ge at 2.46 Å (of which 1 Ge is now 3.33 Å away), and lies 1.0 Å off the site, and one Ge atom has moved 1.3 Å away from the defect's site.", "At a charge of −3 it can rearrange, but the best such structure that was found misses being stable by 0.44 eV where it comes nearest: it has 6 Ge at 2.60 to 3.15 Å, where Ge had 4 Ge at 2.46 Å, and lies 1.5 Å off the site, and one Ge atom has moved 1.3 Å away from the defect's site.", "The defect's own relaxation in HSE06 gained 0.00 eV at +3, 0.01 eV at +2, 0.02 eV at +1, 0.01 eV at 0, 0.02 eV at −1, 0.02 eV at −2 and 0.01 eV at −3.", "At a charge of +2 the defect can capture an electron from the conduction-band bottom, which frees 0.48 eV. The atoms then move, by 2.3 amu^½ Å in mass-weighted distance, and give 0.06 eV to phonons, so the emission peaks at 0.42 eV. They relax too little within the cell for the phonons' energy to be told from noise, but by a classical estimate the band is 0.13 eV wide at half its height at 300 K. As it came, that energy is 22 meV, for a Huang–Rhys factor of 2.8, which is only for information. The two states' parabolas cross 0.69 eV up, which is the classical barrier to capture without light. Any error in HSE06's gap passes into these energies. With so little relaxation the barrier can't be told from noise either. This hybrid's light, as it's calculated here, wasn't checked against measurement.", "The charge 0 is stable by only 0.08 eV, which is within this method's error, so it may not be stable at all. The level (0/−1) lies so near the conduction-band bottom that the charge −1 may not be stable."], "on DD-RSH-CAM": ["Our DFT code then relaxed the perfect cell and nine of the defect's structures in DD-RSH-CAM, on the same lattice. The perfect cell's atoms hardly moved. The valence-band top is the perfect cell's highest level, moved by DD-RSH-CAM's step from its k-point to the true top, and the gap of 0.7 eV is DD-RSH-CAM's by our DFT code. DD-RSH-CAM's share of exact exchange falls from 100% at short range to 6% at long range, which is the inverse of the crystal's electronic permittivity, and is half way between at 0.4 Å.", "At each structure's end our DFT code searched for a lower electronic state, with the net spin free. The atoms were held in that search, so it can miss a state that is lower only once they have moved. For the states that count it found none more than 0.03 eV lower.", "With r²SCAN, VASP also relaxed the states that are stable or nearly so in a larger supercell, of 128 atoms whose images lie 16.1 Å apart, and corrected them likewise. That changed their energies by −0.01 eV at +3, +0.08 eV at +2, +0.06 eV at +1, +0.12 eV at 0, +0.18 eV at −1, +0.63 eV at −2 and +0.70 eV at −3. In that cell they and the perfect crystal were last relaxed with four k-points in place of one, which by itself changed their energies by up to 0.44 eV. DD-RSH-CAM wasn't run in that cell, and its energies at those charges are given the same changes. Any other charge takes the change of the nearest one that was repeated, or of that one's earlier structure where the larger cell chose another.", "As the Fermi level rises through the gap, the defect's charge goes from +2 to +1, then 0, then −1. (+2/+1) lies 0.19 eV above the valence-band top and 0.53 eV below the conduction-band bottom. (+1/0) lies 0.50 eV above the valence-band top and 0.22 eV below the conduction-band bottom. (0/−1) lies 0.63 eV above the valence-band top and 0.08 eV below the conduction-band bottom.", "Counting from the valence-band top, the study from r²SCAN's energies, in HSE06's gap of 0.8 eV, has (+2/+1) at 0.24 eV; (+1/0) at 0.55 eV; (0/−1) at 0.74 eV. That puts (+2/+1) 0.52 eV, (+1/0) 0.21 eV and (0/−1) 0.02 eV below HSE06's conduction-band bottom.", "At a charge of +2, with one unpaired electron and 53% of the atoms' spin on two Ge and one I, it has 4 Ge at 2.78 to 2.89 Å, where Ge had 4 Ge at 2.46 Å. At a charge of +1, it has 4 Ge at 2.79 to 2.84 Å, where Ge had 4 Ge at 2.46 Å. At a charge of 0, with one unpaired electron and 58% of the atoms' spin on four Ge and one I, it has 4 Ge at 2.73 to 3.05 Å, where Ge had 4 Ge at 2.46 Å, and lies 0.9 Å off the site. At a charge of −1, it has 5 Ge at 2.71 to 3.30 Å, where Ge had 4 Ge at 2.46 Å, and lies 1.1 Å off the site, and one Ge atom has moved 1.3 Å away from the defect's site.", "At a charge of −3 it can rearrange, but the best such structure that was found misses being stable by 0.32 eV where it comes nearest: it has 6 Ge at 2.60 to 3.14 Å, where Ge had 4 Ge at 2.46 Å, and lies 1.5 Å off the site, and one Ge atom has moved 1.3 Å away from the defect's site.", "The defect's own relaxation in DD-RSH-CAM gained 0.01 eV at +3, 0.01 eV at +2, 0.01 eV at +1, 0.01 eV at 0, 0.03 eV at −1, 0.03 eV at −2 and 0.02 eV at −3.", "At a charge of 0 the defect can capture a hole from the valence-band top, which frees 0.50 eV. The atoms then move, by 11.5 amu^½ Å in mass-weighted distance, and give 0.03 eV to phonons. They relax too little within the cell for the phonons' energy to be told from noise. Any error in DD-RSH-CAM's gap passes into these energies. This hybrid's light, as it's calculated here, wasn't checked against measurement. In r²SCAN a larger supercell with four k-points makes the relaxation energy 567% higher. Neither cell's value is known to be right. This capture's own is the first cell's, so it and the distance, Huang–Rhys factor, barrier and emission that go with it can't be trusted. The zero-phonon line doesn't depend on it.", "The charge 0 is stable by only 0.07 eV, which is within this method's error, so it may not be stable at all. The level (0/−1) lies so near the conduction-band bottom that the charge −1 may not be stable."]}, "run_times": ["HSE06 single point, with a search for lower states, in our DFT code, 2 runs (54 atoms): 116 to 136 s each on 8 vCPUs (AMD EPYC).", "HSE06 relaxation, with a search for lower states, in our DFT code, 6 runs (54 atoms): 59 to 2,890 s each on 8 vCPUs (AMD EPYC, Intel Xeon).", "HSE06 band edges of the host in our DFT code (2 atoms): 6 s on 16 vCPUs (AMD EPYC).", "HSE06 relaxation, with a search for lower states, in our DFT code, 5 runs (54 atoms): 13 to 28 s each on one H200.", "DD-RSH-CAM single point, with a search for lower states, in our DFT code (54 atoms): 165 s on 8 vCPUs (AMD EPYC).", "DD-RSH-CAM relaxation, with a search for lower states, in our DFT code, 5 runs (54 atoms): 87 to 1,053 s each on 8 vCPUs (AMD EPYC, Intel Xeon).", "DD-RSH-CAM band edges of the host in our DFT code (2 atoms): 5 s on 16 vCPUs (AMD EPYC).", "DD-RSH-CAM relaxation, with a search for lower states, in our DFT code, 5 runs (54 atoms): 21 to 35 s each on one H200.", "DD-RSH-CAM single point, with a search for lower states, in our DFT code (54 atoms): 11 s on one H200.", "HSE06 single point of a reference in our DFT code, 2 runs (2 to 4 atoms): 16 to 17 s each on 8 vCPUs (AMD EPYC).", "r²SCAN single point, with a search for lower states, in our DFT code, 5 runs (54 atoms): 49 to 258 s each on 8 vCPUs (AMD EPYC, Intel Xeon).", "r²SCAN single point of a reference in our DFT code, 2 runs (2 to 4 atoms): 3 to 4 s each on 8 vCPUs (AMD EPYC).", "G₀W₀ of the host in our DFT code (2 atoms): 12 s on 16 vCPUs (AMD EPYC).", "G₀W₀ of a doped supercell in our DFT code, 2 runs (54 atoms): 56 to 215 s each on 16 vCPUs (AMD EPYC, Intel Xeon)."]}